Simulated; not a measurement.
{"material": "Sn on ZnO(10-10)", "family": "contacts to zinc oxide and gallium oxide", "design": {"semiconductor": "ZnO", "face": "(10-10)", "contact": "Sn"}, "name": "Sn on ZnO(10-10)", "semiconductor": "ZnO", "semiconductor_face": "(10-10)", "contact": "Sn", "contact_structure": "white tin", "contact_space_group": "I4_1/amd", "spin": "none, so any magnetic order is left out", "terminating_element": null, "segregated_element": null, "method": "Periodic cells of alternating semiconductor and contact, each with two interfaces and its own orientation of the contact, which takes the strain. The learned potential PET-MAD chose each cell's endings and arrangement. Our DFT code then relaxed all but the semiconductor's middle in r²SCAN (PAW, 480 eV). A barrier joins r²SCAN's Fermi level to the bulk's HSE06 band edges through the electrostatic potential in that middle, with spin–orbit coupling in the valence edge. It and the interface energy are means of the cell's two interfaces. The interface energy is against the bulk semiconductor and the strained contact, whose strain energy is the learned potential's, at the chemical potentials given, which are in the middle of any range that is left free, and against the pure element for any added atoms. That with no reservoir has each cell at the potentials that favour it least, of those that the two crystals allow. A relaxation has settled once its forces are under 0.12 eV/Å and the next step promises under 0.03 eV, or once they are under 0.35 eV/Å and two steps have gained under 0.03 eV.", "check_against_measurements": {"summary": "This method failed its comparison with measurements on such contacts. Against published electron barriers of 28 contacts on ZnO and β-Ga₂O₃, it was 0.57 eV off (root mean square), and 0.28 eV too low on average. The difference between two contacts was 0.75 eV off, which is worse than the 0.25 eV of predicting none, as it makes barriers vary with the metal far more than measured ones do. Compounds and interface energies are unchecked. That comparison came before the search was made to favour stoichiometric faces, and a rerun of most of its cases was still worse than predicting none. The calculated gaps of ZnO and β-Ga₂O₃ are only 2.50 and 4.19 eV, against a measured 3.35 (as quoted in Allen's thesis, University of Canterbury, 2008) and 4.88 (as quoted by Mock et al., Physical Review B 96, 245205, 2017), so hole barriers are probably too low. So these values are this method's, and aren't known to be a real contact's.", "properties": {}}, "notes": ["every interface is clean and at 0 K; the search lets the outer 3 to 4 Å of each crystal mix, which for a reactive metal can take up most or all of the contact, as that may be only 11 Å thick", "the search is short and can miss the lowest arrangement, and the barriers have no image lowering or band bending", "the k-mesh is shifted to leave out the zone's centre, so states at a band's very edge aren't sampled; a negative barrier means that the Fermi level lies in the band, and its size is rough", "VASP supplied the band edges' small steps from the k-mesh to the true extrema, and the spin–orbit shift", "in choosing the cells, any more or less O than a stoichiometric face has was priced at whichever end of the semiconductor's range of chemical potentials favours it least"], "caution": "Some of these results are doubtful; see the notes after them.", "electron_barrier_eV": -0.08, "hole_barrier_eV": 2.58, "hse06_band_gap_eV": 2.5, "interface_energy_J_per_m2": 0.94, "interface_energy_with_no_reservoir_J_per_m2": 0.94, "values_are": "means over the cells", "cells_without_a_result": 0, "barrier_standard_error_eV": 0.19, "barrier_standard_error_is": "from the 0.27 eV by which such a contact's cells usually scatter", "chemical_potentials_against_the_elements_eV": {"Zn": -1.64, "O": -1.64, "Sn": 0.0}, "cells": [{"contact_face": "(110)", "contact_strains_percent": [4.5, -2.3], "area_angstrom2": 67.7, "formula": "O64Sn43Zn64", "electron_barrier_eV": -0.03, "hole_barrier_eV": 2.53, "interface_energy_J_per_m2": 0.92, "rough_electron_barriers_at_the_semiconductors_upper_and_lower_faces_from_the_field_in_its_middle_eV": [-0.13, 0.06], "k_mesh": [4, 4, 1], "largest_force_eV_per_angstrom": 0.065, "relaxation_settled": true, "thickest_mixed_layer_angstrom": 0.0, "contact_atoms": 43, "contact_atoms_over_3.6_angstrom_from_the_semiconductors": 30, "structure_from_the_learned_potential": {"lattice_angstrom": [[6.478, 0.0, 0.0], [0.0, 10.451, 0.0], [1.432, -4.368, 40.746]], "species": ["Sn", "Sn", "Sn", "Sn", "Sn", "Sn", "Sn", "Sn", "Sn", "Sn", "Sn", "Zn", "Zn", "O", "O", "O", "Zn", "O", "Zn", "O", "O", "Zn", "Zn", "Zn", "Zn", "O", "O", "Zn", "O", "O", "O", "Zn", "O", "Zn", "Zn", "O", "O", "O", "O", "Zn", "Zn", "Zn", "Zn", "Zn", "O", "Zn", "O", "Zn", "O", "Zn", "O", "Zn", "O", "Zn", "O", "Zn", "O", "Zn", "O", "Zn", "O", "Zn", "O", "Zn", "O", "Zn", "O", "Zn", "O", "Zn", "O", "Zn", "O", "Zn", "O", "Zn", "O", "Zn", "O", "Zn", "O", "Zn", "O", "Zn", "O", "Zn", "O", "Zn", "O", "Zn", "O", "Zn", "O", "Zn", "O", "Zn", "O", "Zn", "O", "Zn", "O", "Zn", "O", "Zn", "O", "Zn", "O", "Zn", "Zn", "Zn", "Zn", "O", "O", "O", "O", "Zn", "O", "O", "Zn", "Zn", "O", "O", "Zn", "Zn", "Zn", "Zn", "O", "Zn", "O", "O", "O", "O", "O", "O", "Zn", "Zn", "O", "Zn", "Zn", "Sn", "Sn", "Sn", "Sn", "Sn", "Sn", "Sn", "Sn", "Sn", "Sn", "Sn", "Sn", "Sn", "Sn", "Sn", "Sn", "Sn", "Sn", "Sn", "Sn", "Sn", "Sn", "Sn", "Sn", "Sn", "Sn", "Sn", "Sn", "Sn", "Sn", "Sn", "Sn"], "cartesian_positions_angstrom": [[3.097, 0.331, -15.428], [0.098, 2.485, -15.191], [1.433, 6.827, -15.176], [4.266, 4.667, -15.11], [5.34, 8.677, -14.772], [6.428, 0.418, -12.948], [3.113, 0.786, -12.621], [4.953, 3.252, -12.386], [1.64, 3.53, -12.45], [4.836, 7.173, -12.204], [1.696, 7.07, -12.181], [1.609, 10.388, -10.371], [4.848, 10.417, -10.408], [4.858, 8.426, -10.37], [1.621, 8.413, -10.338], [1.614, 3.27, -10.251], [4.857, 5.271, -10.205], [4.846, 3.281, -10.197], [1.622, 5.258, -10.153], [-0.009, 0.579, -9.414], [3.237, 0.576, -9.376], [-0.001, 7.844, -9.34], [6.481, 2.56, -9.334], [3.242, 7.854, -9.328], [3.22, 2.556, -9.325], [6.471, 5.856, -9.263], [3.248, 5.865, -9.258], [-0.004, 10.444, -7.486], [-0.003, 8.465, -7.493], [0.002, 3.211, -7.482], [3.242, 8.464, -7.481], [3.238, 10.443, -7.464], [3.232, 3.215, -7.477], [-0.003, 5.191, -7.394], [3.241, 5.194, -7.391], [4.861, 0.618, -6.557], [1.612, 0.614, -6.559], [1.617, 5.852, -6.519], [4.859, 5.852, -6.513], [4.861, 7.833, -6.53], [1.616, 7.835, -6.536], [4.856, 2.597, -6.53], [1.616, 2.593, -6.522], [4.859, 0.006, -4.662], [4.859, 8.477, -4.68], [4.858, 5.224, -4.636], [4.858, 3.245, -4.683], [1.618, 0.004, -4.662], [1.619, 8.475, -4.683], [1.619, 5.227, -4.641], [1.619, 3.247, -4.679], [3.239, 7.846, -3.74], [3.239, 5.866, -3.74], [3.239, 2.62, -3.74], [3.239, 0.64, -3.74], [6.478, 7.846, -3.74], [6.478, 5.866, -3.74], [6.478, 2.62, -3.74], [6.478, 0.64, -3.74], [6.478, 0.008, -1.87], [6.478, 8.479, -1.87], [6.478, 5.233, -1.87], [6.478, 3.253, -1.87], [3.239, 0.008, -1.87], [3.239, 8.479, -1.87], [3.239, 5.233, -1.87], [3.239, 3.253, -1.87], [4.858, 7.846, -0.935], [4.858, 5.866, -0.935], [4.858, 2.62, -0.935], [4.858, 0.64, -0.935], [1.619, 7.846, -0.935], [1.619, 5.866, -0.935], [1.619, 2.62, -0.935], [1.619, 0.64, -0.935], [1.619, 0.008, 0.935], [1.619, 8.479, 0.935], [1.619, 5.233, 0.935], [1.619, 3.253, 0.935], [4.858, 0.008, 0.935], [4.858, 8.479, 0.935], [4.858, 5.233, 0.935], [4.858, 3.253, 0.935], [6.478, 7.846, 1.87], [6.478, 5.866, 1.87], [6.478, 2.62, 1.87], [6.478, 0.64, 1.87], [3.239, 7.846, 1.87], [3.239, 5.866, 1.87], [3.239, 2.62, 1.87], [3.239, 0.64, 1.87], [3.239, 0.008, 3.74], [3.239, 8.479, 3.74], [3.239, 5.233, 3.74], [3.239, 3.253, 3.74], [6.478, 0.008, 3.74], [6.478, 8.479, 3.74], [6.478, 5.233, 3.74], [6.478, 3.253, 3.74], [1.617, 7.84, 4.649], [1.62, 5.861, 4.685], [1.62, 2.623, 4.658], [1.619, 0.643, 4.666], [4.86, 7.841, 4.649], [4.858, 5.862, 4.684], [4.858, 2.621, 4.659], [4.858, 0.642, 4.67], [1.623, 10.435, 6.498], [4.857, 10.439, 6.507], [4.862, 5.208, 6.523], [1.623, 5.214, 6.529], [1.621, 3.235, 6.555], [4.864, 3.229, 6.56], [4.866, 8.457, 6.544], [1.608, 8.453, 6.547], [3.24, 7.799, 7.412], [3.236, 0.627, 7.438], [0.005, 0.618, 7.439], [3.239, 2.606, 7.464], [6.485, 2.599, 7.466], [3.246, 5.824, 7.486], [6.478, 5.834, 7.481], [-0.004, 7.81, 7.46], [0.028, 10.407, 9.255], [3.215, 10.423, 9.265], [6.481, 5.183, 9.318], [3.233, 8.447, 9.295], [3.26, 5.183, 9.336], [3.24, 3.205, 9.382], [6.49, 3.204, 9.383], [-0.018, 8.423, 9.392], [4.864, 0.567, 10.172], [1.628, 5.865, 10.226], [1.62, 0.598, 10.235], [4.87, 2.585, 10.302], [4.816, 7.839, 10.296], [4.878, 5.837, 10.282], [1.626, 2.601, 10.359], [1.638, 7.851, 10.255], [4.985, 10.417, 12.218], [1.523, 5.594, 12.396], [1.42, -0.149, 12.327], [5.04, 5.586, 12.472], [3.301, 8.027, 12.774], [4.492, 2.753, 12.999], [1.589, 2.72, 13.166], [1.111, 10.591, 15.506], [2.181, 4.347, 15.604], [6.292, 6.408, 15.465], [3.763, 8.331, 15.624], [5.287, 2.108, 15.67], [1.303, 8.076, 17.375], [2.729, 1.786, 17.304], [3.964, 5.87, 17.495], [5.208, 10.065, 17.527], [6.426, 3.984, 17.545], [6.496, 1.497, 19.518], [7.756, 5.705, 19.613], [2.526, 9.839, 19.566], [3.798, 3.432, 19.601], [5.218, 7.682, 19.53], [2.955, 7.372, 21.546], [4.159, 0.965, 21.586], [5.326, 5.131, 21.622], [6.64, 9.386, 21.565], [1.464, 3.118, 21.581], [7.952, 0.758, 23.607], [2.593, 4.896, 23.752], [3.98, 9.09, 23.862], [5.293, 2.803, 23.725], [6.796, 6.969, 23.446]]}, "structure_relaxed_in_r2scan": {"lattice_angstrom": [[6.478, 0.0, 0.0], [0.0, 10.451, 0.0], [1.417, -4.432, 40.834]], "species": ["Sn", "Sn", "Sn", "Sn", "Sn", "Sn", "Sn", "Sn", "Sn", "Sn", "Sn", "Zn", "Zn", "O", "O", "O", "Zn", "O", "Zn", "O", "O", "Zn", "Zn", "Zn", "Zn", "O", "O", "Zn", "O", "O", "O", "Zn", "O", "Zn", "Zn", "O", "O", "O", "O", "Zn", "Zn", "Zn", "Zn", "Zn", "O", "Zn", "O", "Zn", "O", "Zn", "O", "Zn", "O", "Zn", "O", "Zn", "O", "Zn", "O", "Zn", "O", "Zn", "O", "Zn", "O", "Zn", "O", "Zn", "O", "Zn", "O", "Zn", "O", "Zn", "O", "Zn", "O", "Zn", "O", "Zn", "O", "Zn", "O", "Zn", "O", "Zn", "O", "Zn", "O", "Zn", "O", "Zn", "O", "Zn", "O", "Zn", "O", "Zn", "O", "Zn", "O", "Zn", "O", "Zn", "O", "Zn", "O", "Zn", "Zn", "Zn", "Zn", "O", "O", "O", "O", "Zn", "O", "O", "Zn", "Zn", "O", "O", "Zn", "Zn", "Zn", "Zn", "O", "Zn", "O", "O", "O", "O", "O", "O", "Zn", "Zn", "O", "Zn", "Zn", "Sn", "Sn", "Sn", "Sn", "Sn", "Sn", "Sn", "Sn", "Sn", "Sn", "Sn", "Sn", "Sn", "Sn", "Sn", "Sn", "Sn", "Sn", "Sn", "Sn", "Sn", "Sn", "Sn", "Sn", "Sn", "Sn", "Sn", "Sn", "Sn", "Sn", "Sn", "Sn"], "cartesian_positions_angstrom": [[3.084, 0.386, -15.434], [0.126, 2.658, -15.252], [1.432, 6.991, -15.192], [4.296, 4.727, -15.074], [5.364, 8.789, -14.64], [6.411, 0.609, -12.908], [3.151, 0.685, -12.618], [4.922, 3.337, -12.379], [1.685, 3.46, -12.488], [4.792, 7.18, -12.221], [1.73, 7.096, -12.236], [1.615, 10.398, -10.361], [4.837, 10.415, -10.403], [4.857, 8.43, -10.346], [1.618, 8.435, -10.324], [1.614, 3.281, -10.249], [4.859, 5.294, -10.243], [4.844, 3.292, -10.175], [1.616, 5.275, -10.221], [-0.013, 0.586, -9.404], [3.232, 0.598, -9.35], [0.002, 7.844, -9.361], [6.483, 2.571, -9.351], [3.235, 7.858, -9.342], [3.215, 2.579, -9.326], [6.476, 5.857, -9.27], [3.239, 5.867, -9.272], [-0.006, 10.445, -7.503], [-0.004, 8.466, -7.49], [0.002, 3.21, -7.476], [3.24, 8.465, -7.474], [3.237, 10.444, -7.474], [3.23, 3.223, -7.458], [-0.002, 5.19, -7.427], [3.238, 5.202, -7.426], [4.861, 0.619, -6.549], [1.608, 0.614, -6.55], [1.616, 5.853, -6.52], [4.859, 5.85, -6.518], [4.861, 7.83, -6.543], [1.613, 7.833, -6.547], [4.856, 2.598, -6.539], [1.614, 2.592, -6.528], [4.859, 0.002, -4.673], [4.858, 8.473, -4.675], [4.858, 5.224, -4.655], [4.858, 3.243, -4.673], [1.618, 0.0, -4.673], [1.619, 8.472, -4.677], [1.619, 5.227, -4.657], [1.619, 3.246, -4.668], [3.239, 7.846, -3.74], [3.239, 5.866, -3.74], [3.239, 2.62, -3.74], [3.239, 0.64, -3.74], [6.478, 7.846, -3.74], [6.478, 5.866, -3.74], [6.478, 2.62, -3.74], [6.478, 0.64, -3.74], [6.478, 0.008, -1.87], [6.478, 8.479, -1.87], [6.478, 5.233, -1.87], [6.478, 3.253, -1.87], [3.239, 0.008, -1.87], [3.239, 8.479, -1.87], [3.239, 5.233, -1.87], [3.239, 3.253, -1.87], [4.858, 7.846, -0.935], [4.858, 5.866, -0.935], [4.858, 2.62, -0.935], [4.858, 0.64, -0.935], [1.619, 7.846, -0.935], [1.619, 5.866, -0.935], [1.619, 2.62, -0.935], [1.619, 0.64, -0.935], [1.619, 0.008, 0.935], [1.619, 8.479, 0.935], [1.619, 5.233, 0.935], [1.619, 3.253, 0.935], [4.858, 0.008, 0.935], [4.858, 8.479, 0.935], [4.858, 5.233, 0.935], [4.858, 3.253, 0.935], [6.478, 7.846, 1.87], [6.478, 5.866, 1.87], [6.478, 2.62, 1.87], [6.478, 0.64, 1.87], [3.239, 7.846, 1.87], [3.239, 5.866, 1.87], [3.239, 2.62, 1.87], [3.239, 0.64, 1.87], [3.239, 0.008, 3.74], [3.239, 8.479, 3.74], [3.239, 5.233, 3.74], [3.239, 3.253, 3.74], [6.478, 0.008, 3.74], [6.478, 8.479, 3.74], [6.478, 5.233, 3.74], [6.478, 3.253, 3.74], [1.618, 7.839, 4.663], [1.62, 5.86, 4.677], [1.619, 2.621, 4.672], [1.62, 0.64, 4.662], [4.86, 7.839, 4.66], [4.859, 5.86, 4.673], [4.858, 2.619, 4.671], [4.859, 0.64, 4.661], [1.625, 10.441, 6.514], [4.86, 10.441, 6.514], [4.866, 5.212, 6.532], [1.625, 5.216, 6.539], [1.618, 3.237, 6.553], [4.862, 3.234, 6.551], [4.868, 8.461, 6.535], [1.612, 8.459, 6.542], [3.244, 7.807, 7.432], [3.243, 0.635, 7.429], [0.003, 0.624, 7.434], [3.239, 2.611, 7.484], [6.479, 2.604, 7.485], [3.249, 5.832, 7.472], [6.481, 5.84, 7.472], [-0.003, 7.815, 7.472], [0.023, 10.435, 9.278], [3.234, 10.448, 9.28], [6.483, 5.199, 9.337], [3.25, 8.47, 9.291], [3.27, 5.197, 9.347], [3.242, 3.219, 9.377], [6.47, 3.218, 9.377], [-0.011, 8.449, 9.37], [4.868, 0.591, 10.194], [1.638, 5.894, 10.199], [1.63, 0.625, 10.199], [4.864, 2.6, 10.336], [4.837, 7.854, 10.299], [4.879, 5.86, 10.263], [1.62, 2.614, 10.344], [1.642, 7.878, 10.244], [4.984, 10.496, 12.297], [1.55, 5.713, 12.401], [1.451, -0.065, 12.361], [5.058, 5.698, 12.51], [3.31, 8.118, 12.784], [4.341, 2.861, 13.029], [1.37, 2.837, 13.094], [0.98, 10.599, 15.448], [2.191, 4.324, 15.538], [6.373, 6.43, 15.386], [3.884, 8.146, 15.693], [5.229, 2.059, 15.665], [1.305, 8.195, 17.27], [2.654, 1.78, 17.254], [3.924, 5.796, 17.595], [5.121, 10.062, 17.631], [6.368, 4.025, 17.525], [6.453, 1.49, 19.575], [7.857, 5.741, 19.562], [2.588, 9.836, 19.598], [3.817, 3.362, 19.62], [5.235, 7.611, 19.598], [2.88, 7.443, 21.598], [4.124, 0.997, 21.653], [5.281, 5.105, 21.713], [6.668, 9.322, 21.624], [1.423, 3.202, 21.539], [7.998, 0.777, 23.615], [2.657, 4.862, 23.751], [4.064, 9.068, 23.975], [5.436, 2.766, 23.868], [6.878, 6.857, 23.556]]}}, {"contact_face": "(110)", "contact_strains_percent": [5.3, -3.0], "area_angstrom2": 67.7, "formula": "O64Sn43Zn64", "electron_barrier_eV": -0.13, "hole_barrier_eV": 2.63, "interface_energy_J_per_m2": 0.96, "rough_electron_barriers_at_the_semiconductors_upper_and_lower_faces_from_the_field_in_its_middle_eV": [-0.2, -0.06], "k_mesh": [4, 2, 1], "largest_force_eV_per_angstrom": 0.069, "relaxation_settled": true, "thickest_mixed_layer_angstrom": 0.0, "contact_atoms": 43, "contact_atoms_over_3.6_angstrom_from_the_semiconductors": 30, "structure_from_the_learned_potential": {"lattice_angstrom": [[3.239, 5.226, 0.0], [-9.716, 5.226, 0.0], [-1.268, 2.728, 40.802]], "species": ["Sn", "Sn", "Sn", "Sn", "Sn", "Sn", "Sn", "Sn", "Sn", "Sn", "Sn", "Zn", "Zn", "O", "O", "Zn", "O", "O", "Zn", "O", "O", "O", "Zn", "Zn", "O", "Zn", "Zn", "Zn", "Zn", "O", "O", "O", "O", "Zn", "Zn", "O", "O", "O", "O", "Zn", "Zn", "Zn", "Zn", "Zn", "O", "Zn", "O", "Zn", "O", "Zn", "O", "Zn", "O", "Zn", "O", "Zn", "O", "Zn", "O", "Zn", "O", "Zn", "O", "Zn", "O", "Zn", "O", "Zn", "O", "Zn", "O", "Zn", "O", "Zn", "O", "Zn", "O", "Zn", "O", "Zn", "O", "Zn", "O", "Zn", "O", "Zn", "O", "Zn", "O", "Zn", "O", "Zn", "O", "Zn", "O", "Zn", "O", "Zn", "O", "Zn", "O", "Zn", "O", "Zn", "O", "Zn", "O", "Zn", "Zn", "Zn", "Zn", "O", "O", "O", "O", "O", "Zn", "Zn", "O", "Zn", "O", "O", "Zn", "Zn", "Zn", "Zn", "Zn", "O", "O", "O", "O", "O", "O", "Zn", "O", "O", "Zn", "Zn", "Zn", "Sn", "Sn", "Sn", "Sn", "Sn", "Sn", "Sn", "Sn", "Sn", "Sn", "Sn", "Sn", "Sn", "Sn", "Sn", "Sn", "Sn", "Sn", "Sn", "Sn", "Sn", "Sn", "Sn", "Sn", "Sn", "Sn", "Sn", "Sn", "Sn", "Sn", "Sn", "Sn"], "cartesian_positions_angstrom": [[0.108, 0.96, -15.351], [-5.096, 5.021, -15.336], [-5.64, 8.198, -15.279], [-1.192, 7.091, -15.137], [-0.417, 4.054, -14.74], [2.983, 5.558, -12.577], [-5.933, 5.796, -12.688], [-1.978, 2.714, -12.403], [1.67, 2.728, -12.495], [-4.312, 8.378, -12.451], [-1.588, 7.165, -12.124], [-1.635, 5.232, -10.328], [-4.864, 5.158, -10.315], [-4.846, 3.176, -10.237], [-1.642, 3.254, -10.312], [1.606, 5.194, -10.221], [1.618, 3.202, -10.326], [-4.801, 8.497, -10.302], [-8.133, 5.261, -10.255], [-3.28, 5.798, -9.343], [0.004, 5.806, -9.324], [-0.02, 0.624, -9.288], [-6.44, 7.814, -9.384], [-3.227, 2.572, -9.283], [-6.496, 5.84, -9.35], [-0.013, 2.6, -9.357], [-3.239, 7.78, -9.289], [-3.248, 5.198, -7.44], [-0.008, 5.196, -7.422], [-6.474, 8.445, -7.524], [-3.228, 3.218, -7.454], [0.001, 3.22, -7.502], [-3.243, 8.455, -7.466], [-6.478, 10.422, -7.409], [-6.482, 5.211, -7.452], [-1.63, 5.846, -6.543], [1.614, 5.84, -6.531], [-8.094, 5.847, -6.538], [-4.866, 5.846, -6.544], [-8.089, 7.826, -6.548], [-4.87, 7.826, -6.529], [-1.602, 2.593, -6.518], [-1.622, 7.827, -6.517], [-1.621, 5.229, -4.65], [-1.616, 3.25, -4.678], [1.619, 5.22, -4.642], [1.621, 3.24, -4.695], [-4.859, 5.231, -4.653], [-4.858, 3.251, -4.675], [-8.095, 5.229, -4.649], [-4.861, 8.473, -4.684], [-3.239, 2.62, -3.74], [0.0, 5.866, -3.74], [0.0, 2.62, -3.74], [0.0, 0.64, -3.74], [-3.239, 7.846, -3.74], [-3.239, 5.866, -3.74], [-6.478, 7.846, -3.74], [-6.478, 5.866, -3.74], [0.0, 5.233, -1.87], [0.0, 3.253, -1.87], [0.0, 0.008, -1.87], [-6.478, 8.479, -1.87], [-3.239, 5.233, -1.87], [-3.239, 3.253, -1.87], [-6.478, 5.233, -1.87], [-3.239, 8.479, -1.87], [-1.619, 2.62, -0.935], [1.619, 5.866, -0.935], [1.619, 2.62, -0.935], [-8.097, 5.866, -0.935], [-4.858, 2.62, -0.935], [-1.619, 5.866, -0.935], [-4.858, 7.846, -0.935], [-4.858, 5.866, -0.935], [1.619, 5.233, 0.935], [1.619, 3.253, 0.935], [-8.097, 5.233, 0.935], [-4.858, 8.479, 0.935], [-1.619, 5.233, 0.935], [-1.619, 3.253, 0.935], [-4.858, 5.233, 0.935], [-4.858, 3.253, 0.935], [0.0, 2.62, 1.87], [0.0, 0.64, 1.87], [-6.478, 7.846, 1.87], [-6.478, 5.866, 1.87], [-3.239, 2.62, 1.87], [0.0, 5.866, 1.87], [-3.239, 7.846, 1.87], [-3.239, 5.866, 1.87], [0.0, 0.008, 3.74], [-6.478, 8.479, 3.74], [-6.478, 5.233, 3.74], [-3.239, 8.479, 3.74], [0.0, 5.233, 3.74], [0.0, 3.253, 3.74], [-3.239, 5.233, 3.74], [-3.239, 3.253, 3.74], [1.621, 2.623, 4.657], [-8.097, 5.869, 4.67], [-4.861, 7.843, 4.651], [-4.857, 5.864, 4.675], [-1.62, 2.619, 4.654], [1.618, 5.864, 4.68], [-4.856, 2.613, 4.646], [-1.619, 5.859, 4.685], [-8.091, 5.216, 6.507], [-4.857, 5.208, 6.512], [-1.612, 5.211, 6.528], [1.611, 5.219, 6.522], [-4.847, 3.228, 6.541], [-4.865, 8.462, 6.546], [-1.628, 3.231, 6.553], [1.626, 3.239, 6.555], [0.003, 0.615, 7.454], [-3.236, 7.801, 7.408], [0.0, 2.594, 7.434], [-6.474, 5.854, 7.449], [-3.242, 2.594, 7.464], [-3.239, 5.822, 7.476], [0.0, 5.841, 7.495], [-6.476, 7.829, 7.468], [-6.438, 10.428, 9.284], [-6.474, 5.193, 9.28], [-3.26, 5.179, 9.315], [0.002, 5.195, 9.337], [-3.22, 8.444, 9.288], [-0.014, 3.219, 9.33], [-3.259, 3.19, 9.399], [-6.469, 8.448, 9.403], [1.656, 5.838, 10.247], [-8.069, 5.86, 10.223], [-1.614, 2.602, 10.297], [-4.882, 5.856, 10.228], [-1.634, 5.792, 10.279], [-1.648, 7.793, 10.306], [1.607, 2.626, 10.309], [-4.82, 7.861, 10.273], [1.915, 5.238, 12.317], [-4.91, 5.64, 12.406], [-8.082, 5.437, 12.398], [-1.85, 5.163, 12.393], [-3.212, 8.178, 12.644], [0.196, 2.883, 12.776], [-3.216, 2.3, 13.09], [1.18, 3.345, 15.511], [-3.39, 4.551, 15.444], [-3.743, 7.59, 15.455], [-7.872, 5.449, 15.535], [-2.634, 1.083, 15.721], [-4.766, 2.335, 17.421], [-5.578, 5.432, 17.405], [-6.083, 8.494, 17.31], [-0.26, 1.274, 17.422], [-1.122, 4.289, 17.381], [1.605, 2.275, 19.612], [0.915, 5.372, 19.514], [-2.922, 3.27, 19.68], [-3.528, 6.442, 19.526], [-7.38, 4.306, 19.58], [-5.205, 3.42, 21.62], [-5.846, 6.569, 21.562], [-0.037, -0.741, 21.458], [-0.685, 2.35, 21.615], [-1.357, 5.515, 21.597], [1.21, 3.737, 23.675], [-2.74, 1.648, 23.773], [-3.406, 4.89, 23.825], [-3.923, 7.89, 23.816], [-7.864, 5.761, 23.659]]}, "structure_relaxed_in_r2scan": {"lattice_angstrom": [[3.239, 5.226, 0.0], [-9.716, 5.226, 0.0], [-1.254, 2.85, 40.777]], "species": ["Sn", "Sn", "Sn", "Sn", "Sn", "Sn", "Sn", "Sn", "Sn", "Sn", "Sn", "Zn", "Zn", "O", "O", "Zn", "O", "O", "Zn", "O", "O", "O", "Zn", "Zn", "O", "Zn", "Zn", "Zn", "Zn", "O", "O", "O", "O", "Zn", "Zn", "O", "O", "O", "O", "Zn", "Zn", "Zn", "Zn", "Zn", "O", "Zn", "O", "Zn", "O", "Zn", "O", "Zn", "O", "Zn", "O", "Zn", "O", "Zn", "O", "Zn", "O", "Zn", "O", "Zn", "O", "Zn", "O", "Zn", "O", "Zn", "O", "Zn", "O", "Zn", "O", "Zn", "O", "Zn", "O", "Zn", "O", "Zn", "O", "Zn", "O", "Zn", "O", "Zn", "O", "Zn", "O", "Zn", "O", "Zn", "O", "Zn", "O", "Zn", "O", "Zn", "O", "Zn", "O", "Zn", "O", "Zn", "O", "Zn", "Zn", "Zn", "Zn", "O", "O", "O", "O", "O", "Zn", "Zn", "O", "Zn", "O", "O", "Zn", "Zn", "Zn", "Zn", "Zn", "O", "O", "O", "O", "O", "O", "Zn", "O", "O", "Zn", "Zn", "Zn", "Sn", "Sn", "Sn", "Sn", "Sn", "Sn", "Sn", "Sn", "Sn", "Sn", "Sn", "Sn", "Sn", "Sn", "Sn", "Sn", "Sn", "Sn", "Sn", "Sn", "Sn", "Sn", "Sn", "Sn", "Sn", "Sn", "Sn", "Sn", "Sn", "Sn", "Sn", "Sn"], "cartesian_positions_angstrom": [[0.074, 1.108, -15.398], [-5.068, 4.997, -15.316], [-5.688, 8.045, -15.271], [-1.219, 6.954, -15.182], [-0.336, 4.056, -14.462], [3.062, 5.5, -12.655], [-5.905, 5.756, -12.679], [-1.994, 2.658, -12.369], [1.751, 2.729, -12.521], [-4.398, 8.457, -12.485], [-1.655, 7.29, -12.162], [-1.638, 5.298, -10.4], [-4.863, 5.201, -10.302], [-4.848, 3.233, -10.172], [-1.637, 3.301, -10.315], [1.622, 5.217, -10.277], [1.612, 3.225, -10.333], [-4.808, 8.531, -10.264], [-8.123, 5.28, -10.231], [-3.267, 5.83, -9.334], [0.022, 5.833, -9.357], [-0.025, 0.659, -9.299], [-6.445, 7.85, -9.393], [-3.223, 2.603, -9.296], [-6.501, 5.882, -9.323], [-0.014, 2.637, -9.376], [-3.242, 7.811, -9.294], [-3.243, 5.211, -7.469], [-0.004, 5.222, -7.475], [-6.478, 8.47, -7.506], [-3.222, 3.231, -7.442], [-0.0, 3.242, -7.498], [-3.245, 8.472, -7.44], [-6.482, 10.446, -7.44], [-6.481, 5.224, -7.464], [-1.62, 5.855, -6.546], [1.611, 5.851, -6.53], [-8.1, 5.862, -6.532], [-4.861, 5.855, -6.537], [-8.093, 7.84, -6.56], [-4.874, 7.834, -6.538], [-1.598, 2.604, -6.527], [-1.62, 7.835, -6.529], [-1.62, 5.233, -4.672], [-1.616, 3.253, -4.666], [1.618, 5.223, -4.662], [1.62, 3.244, -4.684], [-4.858, 5.23, -4.668], [-4.857, 3.251, -4.664], [-8.095, 5.231, -4.666], [-4.862, 8.476, -4.671], [-3.239, 2.62, -3.74], [0.0, 5.866, -3.74], [0.0, 2.62, -3.74], [0.0, 0.64, -3.74], [-3.239, 7.846, -3.74], [-3.239, 5.866, -3.74], [-6.478, 7.846, -3.74], [-6.478, 5.866, -3.74], [0.0, 5.233, -1.87], [0.0, 3.253, -1.87], [0.0, 0.008, -1.87], [-6.478, 8.479, -1.87], [-3.239, 5.233, -1.87], [-3.239, 3.253, -1.87], [-6.478, 5.233, -1.87], [-3.239, 8.479, -1.87], [-1.619, 2.62, -0.935], [1.619, 5.866, -0.935], [1.619, 2.62, -0.935], [-8.097, 5.866, -0.935], [-4.858, 2.62, -0.935], [-1.619, 5.866, -0.935], [-4.858, 7.846, -0.935], [-4.858, 5.866, -0.935], [1.619, 5.233, 0.935], [1.619, 3.253, 0.935], [-8.097, 5.233, 0.935], [-4.858, 8.479, 0.935], [-1.619, 5.233, 0.935], [-1.619, 3.253, 0.935], [-4.858, 5.233, 0.935], [-4.858, 3.253, 0.935], [0.0, 2.62, 1.87], [0.0, 0.64, 1.87], [-6.478, 7.846, 1.87], [-6.478, 5.866, 1.87], [-3.239, 2.62, 1.87], [0.0, 5.866, 1.87], [-3.239, 7.846, 1.87], [-3.239, 5.866, 1.87], [0.0, 0.008, 3.74], [-6.478, 8.479, 3.74], [-6.478, 5.233, 3.74], [-3.239, 8.479, 3.74], [0.0, 5.233, 3.74], [0.0, 3.253, 3.74], [-3.239, 5.233, 3.74], [-3.239, 3.253, 3.74], [1.621, 2.62, 4.676], [-8.097, 5.865, 4.666], [-4.862, 7.84, 4.668], [-4.857, 5.861, 4.671], [-1.62, 2.614, 4.667], [1.617, 5.858, 4.676], [-4.856, 2.609, 4.659], [-1.619, 5.855, 4.679], [-8.096, 5.211, 6.522], [-4.86, 5.205, 6.53], [-1.615, 5.203, 6.54], [1.606, 5.212, 6.538], [-4.858, 3.225, 6.533], [-4.876, 8.455, 6.548], [-1.63, 3.224, 6.546], [1.618, 3.23, 6.56], [-0.003, 0.607, 7.453], [-3.243, 7.796, 7.433], [-0.009, 2.587, 7.468], [-6.479, 5.848, 7.447], [-3.248, 2.591, 7.476], [-3.24, 5.818, 7.473], [-0.006, 5.837, 7.493], [-6.484, 7.821, 7.503], [-6.448, 10.419, 9.306], [-6.496, 5.18, 9.299], [-3.252, 5.184, 9.339], [-0.005, 5.201, 9.362], [-3.242, 8.428, 9.291], [-0.039, 3.224, 9.338], [-3.268, 3.199, 9.368], [-6.484, 8.434, 9.414], [1.65, 5.835, 10.242], [-8.087, 5.86, 10.212], [-1.641, 2.599, 10.309], [-4.888, 5.81, 10.228], [-1.636, 5.811, 10.295], [-1.658, 7.819, 10.308], [1.583, 2.621, 10.332], [-4.842, 7.813, 10.304], [1.916, 5.359, 12.384], [-4.966, 5.592, 12.441], [-8.069, 5.549, 12.469], [-1.768, 5.395, 12.487], [-3.384, 8.17, 12.64], [0.223, 2.993, 12.782], [-3.162, 2.58, 12.93], [1.22, 3.348, 15.526], [-3.336, 4.526, 15.387], [-3.792, 7.563, 15.47], [-7.934, 5.438, 15.551], [-2.521, 1.136, 15.542], [-4.668, 2.352, 17.269], [-5.581, 5.449, 17.33], [-6.044, 8.513, 17.392], [-0.305, 1.308, 17.471], [-1.056, 4.352, 17.344], [1.609, 2.254, 19.625], [0.894, 5.311, 19.56], [-2.857, 3.248, 19.647], [-3.59, 6.424, 19.519], [-7.31, 4.267, 19.556], [-5.19, 3.429, 21.543], [-5.833, 6.706, 21.56], [0.01, -0.73, 21.44], [-0.679, 2.297, 21.572], [-1.39, 5.659, 21.554], [1.212, 3.694, 23.62], [-2.713, 1.694, 23.769], [-3.464, 4.826, 23.663], [-3.816, 7.794, 23.775], [-7.851, 5.825, 23.686]]}}], "notes_on_the_results": {"notes": ["at electron barriers under 0.37 eV the Fermi level is inside r²SCAN's own conduction band, whose electrons may hold the barrier up", "in cell 1 the thin contact has sheared, changed its structure or lost its order, as most atoms in its middle have left its crystal's sites, and the interface energy includes what that gained"]}, "run_times": ["structure search with the learned potential PET-MAD, 2 runs (171 atoms): 801 to 820 s each on 16 vCPUs (AMD EPYC).", "r²SCAN relaxation in our DFT code, 2 runs (171 atoms): 196 to 243 s each on 16 vCPUs (AMD EPYC).", "r²SCAN single point in our DFT code (171 atoms): 959 s on 16 vCPUs (AMD EPYC).", "r²SCAN single point in our DFT code (171 atoms): 133 s on 16 vCPUs (AMD EPYC)."]}